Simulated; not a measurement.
{"formula": "RbKCaH4", "space_group": "I4mm", "property": "band gap", "method": {"name": "HSE06, without phonons or spin–orbit coupling, but for the values that name the coupling", "program": "dft", "known_error": "In our tests on crystals other than halides to which it gave 4 to 6 eV, HSE06 missed 14 measured band gaps by 0.4 eV on average, nearly always too narrow, and 28 edges of absorption by as much, either way."}, "notes": ["HSE06's band edges were sought on its k-mesh, at points where the ground state's bands lie at or near their edges, and where its own levels pointed to a narrower gap. So a place that symmetry doesn't fix is usually taken from those bands, and is only rough.", "Coordinates of k are in the reciprocal axes of the conventional cell."], "values": {"band_gap_eV": 4.49, "gap_type": "indirect, but nearly direct", "valence_top_at": "near k = (0.4, 0, 0)", "conduction_bottom_at": "zone-boundary point k = (0.5, 0, 0.5)", "least_direct_gap_eV": 4.52, "least_direct_gap_at": "zone-boundary point k = (0.5, 0, 0.5)", "band_gap_with_spin_orbit_eV": 4.48}, "structure": {"cell": {"a": 4.441, "c": 14.479}, "sites": [["Rb", "2a", 0, 0, 0], ["K", "2a", 0, 0, 0.2956], ["Ca", "2a", 0, 0, 0.6496], ["H", "2a", 0, 0, 0.4892], ["H", "2a", 0, 0, 0.8066], ["H", "4b", 0, 0.5, 0.1521]], "relaxed_in": "r²SCAN", "starting_structure": "a calculated one from the Alexandria database"}, "ground_state": {"method": "r²SCAN", "program": "dft", "energy_above_hull_meV_per_atom": 18, "band_gap_eV": 3.84, "magnetic_order": "none"}, "notes_on_the_results": {"notes": ["At their nearest, the two edges' k-points lie 0.26 Å⁻¹ apart.", "The gap with spin–orbit coupling is HSE06's, less the 0.01 eV that the coupling takes from the gap in r²SCAN on this structure."]}, "run_times": {"this_property": ["HSE06 single point with band energies (7 atoms, 75 k-points, bands at 5 k-points): 8 s on 16 vCPUs (AMD EPYC).", "r²SCAN+SOC single point with band energies (7 atoms, 75 k-points, with a search for the band edges over many further k-points): 15 s on 16 vCPUs (Intel Xeon).", "Together these used 6.1 vCPU-minutes.", "Of these, the runs added for a study of the band edges with spin–orbit coupling (methods run: r²SCAN+SOC) used 4.0 vCPU-minutes.", "A calculation may also rest on runs that weren't added for it."]}}